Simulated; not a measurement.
{"formula": "In3Al13S21", "space_group": "Cm", "property": "relaxed structure and formation energy", "method": {"name": "r²SCAN", "program": "dft", "known_error": "On compounds other than oxides and halides in our tests, it missed measured formation enthalpies by 0.06 eV per atom and volumes by 1.6% on average. Its competing phases and elements may have used any of our builds. Put on one zero, their energies agreed within 0.13 meV per atom in nine of ten, but about one magnetic run in fifty ended in another state."}, "notes": ["The hull is built from a list of measured and predicted phases of these elements, in the same method. Most of those were relaxed by a learned potential and then loosely by DFT, which in a few left the potential's cell as it was.", "A label such as In1 counts that element's sites, in the structure's order.", "Our list of phases has no other structure of this formula, so none was compared.", "The gap in r²SCAN is typically 20 to 30% too narrow, by our tests."], "structure": {"cell": {"a": 25.414, "b": 14.998, "c": 9.304, "beta": 103.47}, "sites": [["In", "2a", 0, 0, 0], ["In", "2a", 0.0594, 0, 0.5129], ["In", "2a", 0.2755, 0, 0.5801], ["In", "2a", 0.3516, 0, 0.1586], ["In", "2a", 0.627, 0, 0.3152], ["In", "2a", 0.7593, 0, 0.9954], ["Al", "2a", 0.5812, 0, 0.8566], ["Al", "2a", 0.8884, 0, 0.5281], ["Al", "4b", 0.0116, 0.3713, 0.5149], ["Al", "4b", 0.0236, 0.2504, 0.1981], ["Al", "4b", 0.0851, 0.2662, 0.8666], ["Al", "4b", 0.1429, 0.2535, 0.5306], ["Al", "4b", 0.1546, 0.122, 0.1954], ["Al", "4b", 0.2043, 0.1243, 0.8536], ["Al", "4b", 0.2596, 0.3756, 0.5068], ["Al", "4b", 0.2723, 0.2489, 0.1971], ["Al", "4b", 0.3341, 0.254, 0.8647], ["Al", "4b", 0.389, 0.2656, 0.5297], ["Al", "4b", 0.4, 0.3727, 0.1883], ["Al", "4b", 0.453, 0.1267, 0.8539], ["S", "2a", 0.1133, 0, 0.2514], ["S", "2a", 0.2517, 0, 0.9193], ["S", "2a", 0.5005, 0, 0.9326], ["S", "2a", 0.5568, 0, 0.6022], ["S", "2a", 0.8081, 0, 0.603], ["S", "2a", 0.8665, 0, 0.2726], ["S", "4b", -0.0033, 0.3781, 0.274], ["S", "4b", 0.0055, 0.2525, 0.9404], ["S", "4b", 0.063, 0.2523, 0.6131], ["S", "4b", 0.116, 0.2445, 0.2762], ["S", "4b", 0.1269, 0.1331, 0.9401], ["S", "4b", 0.131, 0.3852, 0.9497], ["S", "4b", 0.18, 0.1229, 0.6085], ["S", "4b", 0.1849, 0.3815, 0.5916], ["S", "4b", 0.2415, 0.3764, 0.2614], ["S", "4b", 0.2437, 0.1213, 0.2714], ["S", "4b", 0.2544, 0.2478, 0.9407], ["S", "4b", 0.3105, 0.2534, 0.6079], ["S", "4b", 0.3659, 0.2479, 0.2782], ["S", "4b", 0.3703, 0.3827, 0.9462], ["S", "4b", 0.3759, 0.1237, 0.9218], ["S", "4b", 0.434, 0.1327, 0.6005], ["S", "4b", 0.4387, 0.3819, 0.6085], ["S", "4b", 0.4904, 0.3787, 0.2557]], "relaxed_in": "r²SCAN", "before_relaxation": {"source": "a guess, made by putting other elements into another crystal's structure, and relaxing or resizing it with learned potentials", "space_group": "Cm", "cell": {"a": 25.337, "b": 14.986, "c": 9.296, "beta": 103.7}, "sites": [["In", "2a", 0, 0, 0], ["In", "2a", 0.0691, 0, 0.5129], ["In", "2a", 0.2838, 0, 0.6118], ["In", "2a", 0.3537, 0, 0.1629], ["In", "2a", 0.6366, 0, 0.3097], ["In", "2a", 0.7688, 0, 0.9706], ["Al", "2a", 0.5861, 0, 0.8619], ["Al", "2a", 0.8942, 0, 0.5339], ["Al", "4b", 0.0168, 0.3718, 0.5187], ["Al", "4b", 0.0282, 0.2498, 0.2026], ["Al", "4b", 0.09, 0.2661, 0.8718], ["Al", "4b", 0.148, 0.254, 0.5357], ["Al", "4b", 0.1601, 0.1222, 0.202], ["Al", "4b", 0.2085, 0.1251, 0.8578], ["Al", "4b", 0.2646, 0.3757, 0.5105], ["Al", "4b", 0.2767, 0.25, 0.2018], ["Al", "4b", 0.3382, 0.2539, 0.8679], ["Al", "4b", 0.3944, 0.2659, 0.5346], ["Al", "4b", 0.4045, 0.3735, 0.1937], ["Al", "4b", 0.4575, 0.1267, 0.8582], ["S", "2a", 0.1178, 0, 0.2552], ["S", "2a", 0.2562, 0, 0.9243], ["S", "2a", 0.5053, 0, 0.9387], ["S", "2a", 0.5623, 0, 0.6069], ["S", "2a", 0.8135, 0, 0.6091], ["S", "2a", 0.87, 0, 0.277], ["S", "4b", 0.0009, 0.3777, 0.277], ["S", "4b", 0.0098, 0.2519, 0.9446], ["S", "4b", 0.0679, 0.252, 0.6175], ["S", "4b", 0.1211, 0.2453, 0.2808], ["S", "4b", 0.1314, 0.1326, 0.9454], ["S", "4b", 0.1362, 0.385, 0.9557], ["S", "4b", 0.1853, 0.1228, 0.6124], ["S", "4b", 0.1901, 0.3822, 0.5971], ["S", "4b", 0.246, 0.3778, 0.2653], ["S", "4b", 0.2495, 0.1212, 0.2762], ["S", "4b", 0.2584, 0.2492, 0.9442], ["S", "4b", 0.3155, 0.2532, 0.6115], ["S", "4b", 0.371, 0.2484, 0.2823], ["S", "4b", 0.3749, 0.3832, 0.9499], ["S", "4b", 0.3801, 0.1235, 0.9265], ["S", "4b", 0.4385, 0.132, 0.6041], ["S", "4b", 0.4447, 0.3818, 0.6143], ["S", "4b", 0.4952, 0.3798, 0.2592]]}}, "values": {"formation_energy_eV_per_atom": -1.161, "energy_above_hull_meV_per_atom": 7, "cohesive_energy_eV_per_atom": 4.29, "band_gap_eV": 3.3, "gap_is_direct": false, "least_direct_gap_eV": 3.33, "density_g_per_cm3": 2.64, "volume_Å3_per_atom": 23.3, "magnetic_order": "none", "dimensions_of_bonding": 3, "is_polar": true, "nearest_neighbours_Å": {"Al–S": 2.17, "In–S": 2.96}, "neighbours": {"In1": "3 S (2 at 3.05 and 1 at 3.26 Å) [distorted InS₃ trigonal pyramid; 2 more S at 3.67 Å]", "In2": "5 S (1 at 3.06, 2 at 3.19 and 2 at 3.51 Å) [4 more S at 3.82 to 3.89 Å]", "In3": "5 S (2 at 3.11, 2 at 3.34 and 1 at 3.35 Å) [2 more S at 3.90 Å]", "In4": "3 S (1 at 2.96 and 2 at 3.05 Å) [distorted InS₃ trigonal pyramid; 2 more S at 3.64 Å]", "In5": "11 S at 3.19 to 3.85 Å [1 more S at 4.20 Å]", "In6": "9 S at 3.21 to 3.81 Å [3 more S at 4.12 to 4.19 Å]", "Al1, Al2, Al3, Al4, Al5, Al6, Al7, Al8, Al9, Al10, Al11, Al12, Al13 and Al14": "4 S at 2.17 to 2.33 Å [AlS₄ tetrahedron, angles 100 to 123°]", "S1 and S15": "2 Al at 2.20 to 2.23 Å (106 to 110° apart) and 2 In at 3.06 to 3.58 Å", "S2 and S13": "2 Al at 2.22 to 2.23 Å (109 to 114° apart) and 2 In (1 at 2.96 to 3.11 and 1 at 3.35 to 3.51 Å)", "S3, S5, S8, S9, S10, S11, S18, S19 and S22": "3 Al at 2.27 to 2.33 Å", "S4 and S6": "3 Al at 2.30 to 2.31 Å and 1 In at 3.29 to 3.54 Å", "S7, S12, S16 and S20": "2 Al at 2.17 to 2.21 Å (106 to 108° apart) and 1 In at 3.34 to 3.72 Å", "S14 and S21": "2 Al at 2.19 to 2.23 Å (106 to 109° apart) and 1 In at 3.05 to 3.19 Å", "S17": "3 Al (1 at 2.29, 1 at 2.30 and 1 at 2.32 Å) and 1 In at 3.81 Å", "S23": "2 Al at 2.18 and 2.21 Å (106° apart)", "S24": "2 Al at 2.23 and 2.24 Å (109° apart) and 2 In at 3.05 and 3.19 Å"}, "shortest_distances_of_other_pairs_Å": {"Al–Al": 3.51, "In–Al": 3.9}, "lowest_mixture_of_other_formulas": [{"formula": "Al2S3", "space_group": "I4_1/amd", "share_of_atoms": 0.676, "formation_energy_eV_per_atom": -1.244, "structure_is_from": "the Materials Project"}, {"formula": "InAlS2", "space_group": "I4/mcm", "share_of_atoms": 0.324, "formation_energy_eV_per_atom": -1.009, "structure_is_from": "OQMD"}], "energy_above_that_mixture_meV_per_atom": 7}, "notes_on_the_results": {"notes": ["DFT reaches this structure both by itself and after a learned potential has taken the relaxation's first steps. No distortion of lower symmetry was looked for, except any that an order of spins or orbitals brings, so the crystal may be unstable against one.", "Through its 3 to 11 S, each In shares a face with 0 to 1 In, edges with 0 to 1 In and 0 to 9 Al, and corners with 0 to 1 In and 6 to 10 Al. Through its 4 S, each Al shares edges with 0 to 2 In, and corners with 0 to 4 In and 6 to 7 Al (Al–S–Al 104 to 114°).", "The formation energy is relative to tetragonal In, fcc Al and orthorhombic S₈.", "The relaxed crystal is itself among the listed phases, one built by analogy with a form of Tl₃Al₁₃S₂₁.", "No moments survive from a start with parallel spins.", "The band gap is indirect, from the zone-boundary point k = (0.5, 0.5, −0.5) to a point near k = (0.13, 0, −0.41). At their nearest, the two edges' k-points lie 0.23 Å⁻¹ apart. The least direct gap lies at the zone-boundary point k = (0, 0, 0.5). Here k is in the reciprocal axes of the conventional cell."]}, "run_times": {"relaxation_and_ground_state": ["The learned potential PET-MAD, first guess at the structure, which DFT may not use (74 atoms): 21 s on 4 vCPUs (AMD EPYC).", "r²SCAN single point, 2 runs (74 atoms, 9 k-points, spin-polarised): 36 to 37 s each on 16 vCPUs (AMD EPYC).", "r²SCAN relaxation, 3 runs (74 atoms): from 41 s (9 k-points, 8 steps) to 95 s (9 k-points, 13 steps) on 16 vCPUs (AMD EPYC), summing to 3.2 min.", "r²SCAN single point with band energies, 3 runs (74 atoms, 9 k-points): from 59 s (bands at 21 k-points) to 88 s (bands at 41 k-points) on 16 vCPUs (AMD EPYC), summing to 3.8 min.", "Together these used 2.2 vCPU-hours."]}}